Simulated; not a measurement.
{"formula": "AgBi4F13", "space_group": "I-4", "property": "point defect", "of": {"defect": "Bi on Ag's site"}, "method": {"name": "r²SCAN supercell at one k-point, searched from several starting structures in PBEsol, corrected for its size, and set against HSE06's band edges", "program": "VASP 6.6.1, with our DFT code for the band edges and the permittivity, and pydefect 0.10.1 for the correction"}, "notes": ["Charges from +4 to +2 were calculated, in a supercell of 72 atoms whose images lie 10.9 Å apart. There, at one mean-value k-point, away from Γ, VASP relaxed nine defect structures with PBEsol, and then, with r²SCAN, the best at each charge that the defect held. A relaxation stops, often at its first step in the second functional, once it is predicted to gain under 4 meV more in the first or 8 meV in the second, and that gain is counted. One that runs out of steps may have up to 50 meV left. The size correction (after Kumagai and Oba) uses a static permittivity of 20 to 36 by axis.", "Only the nearest neighbours are listed, so longer bonds may be left out. In such a compound of Bi, HSE06's gap may be too wide as well as too narrow, and the levels' depths err with it. The edges' error also passes into the formation energies of charged states, and of those with a shallow or localised carrier.", "The remaining notes are on the crystal's structure and ground state.", "r²SCAN puts Cu's and Ag's filled d levels too high, so such a compound's gap is typically 1 to 2 eV too narrow, and can close.", "With spin–orbit coupling a gap in r²SCAN is usually too narrow, so it needn't be nearer the real one than the gap without."], "caution": "Some of these results are doubtful; see the notes after them.", "values": {"host_band_gap_eV": 5.66, "stable_charges": [2, 1, 0], "further_charges_may_be_stable": true, "transition_levels": [{"charges": "+2/+1", "above_valence_band_eV": 3.36, "below_conduction_band_eV": 2.3, "kind": "electron localised at the defect"}, {"charges": "+1/0", "above_valence_band_eV": null, "below_conduction_band_eV": null}], "formation_energy_with_fermi_level_at_valence_band_top_eV": {"+2": -3.67, "+1": -0.31, "0": null}, "formation_energy_with_fermi_level_in_mid_gap_eV": 1.99, "growth_for_these_energies": {"favours_the_defect": "most", "chemical_potentials_from_elements_at_0_K_eV": {"Bi": -2.95, "Ag": -0.02}, "in_equilibrium_with": ["solid BiF₃ from the Materials Project", "solid Ag₂F from the Materials Project"]}, "opposite_growth": {"chemical_potentials_from_elements_at_0_K_eV": {"Bi": -6.05, "Ag": -1.05}, "in_equilibrium_with": ["solid BiF₃ from the Materials Project", "solid AgF₂ from the Materials Project"], "adds_to_formation_energy_eV": 2.07}, "unpaired_electrons": {"+2": 0, "+1": 1}, "capture_of_a_carrier": {"charge_before": 1, "captures": "hole", "zero_phonon_line_eV": 3.36, "relaxation_energy_eV": 1.69, "mean_phonon_energy_meV": 35, "huang_rhys_factor": 49.0, "classical_barrier_to_nonradiative_capture_eV": 0.41, "emission_peak_if_radiative_eV": 1.67, "emission_width_at_300_K_eV": 0.75}}, "structure": {"cell": {"a": 9.093, "c": 6.043}, "sites": [["Ag", "2a", 0, 0, 0], ["Bi", "8g", 0.0618, 0.2976, 0.5095], ["F", "2c", 0, 0.5, 0.25], ["F", "8g", 0.0665, 0.3588, 0.8935], ["F", "8g", 0.0834, 0.8588, 0.6871], ["F", "8g", 0.1204, 0.7704, 0.2765]], "relaxed_in": "r²SCAN", "starting_structure": "a guess, made by putting other elements into another crystal's structure, and relaxing or resizing it with learned potentials"}, "ground_state": {"method": "r²SCAN", "program": "our DFT code", "energy_above_hull_meV_per_atom": 0, "magnetic_order": "none"}, "notes_on_the_results": {"notes": ["Aligned by the mean electrostatic potential, HSE06's valence-band top lies 1.07 eV below r²SCAN's, and its conduction-band bottom 0.41 eV above r²SCAN's, whose gap is 4.19 eV with the supercell's settings. These values leave out spin–orbit coupling, which narrows the ground state's gap by 0.84 eV. Unless it is said below, a deep level stays put while those edges move, so its depth changes by that edge's shift.", "At the level (+2/+1) the electron is localised on a single Bi (one with 7 F neighbours). Its energy is taken from the orbital that it fills, in the distorted cell with that orbital empty, since r²SCAN would spread it out, and moves with the conduction-band bottom from r²SCAN to HSE06. The level (+1/0) isn't given: a further electron may well be held like the one before it, but this method can't show how deeply. It isn't known whether the defect can turn negative.", "At a charge of +2, it has 8 F at 2.33 to 2.59 Å, where Ag had 8 F at 2.41 to 2.89 Å. At a charge of +1 the defect has the localised electron. 76% of its orbital is on one Bi. The Bi's 7 bonds to F, of 2.33 to 2.57 Å, change by between −0.03 and +0.66 Å.", "At a charge of +1 the defect can capture a hole from the valence-band top, which frees 3.36 eV. The atoms then move, by 6.3 amu^½ Å in mass-weighted distance, and give 1.69 eV to phonons, so the emission peaks at 1.67 eV. Of that relaxation, 0.50 eV is the correction for the cell's size, mostly for the ions' polarisation beyond it. The motion and its forces are only those within the cell. By the forces that set off that motion, the phonons' mean energy is 35 meV, and so the Huang–Rhys factor is 49. That makes the band 0.57 eV wide at half its height in the cold, and 0.75 eV at 300 K. The two states' parabolas cross 0.41 eV up, which is the classical barrier to capture without light. Any error in HSE06's gap passes into these energies. Stiff modes rule the phonons' mean energy, so the Huang–Rhys factor is a lower bound. The hole is taken from its band's edge, though by this method it first traps itself in this crystal, by 1.34 eV, which would lower the zero-phonon line by as much. In our tests in GaN, this method's emission peaks were 0.15 to 0.9 eV too low.", "By this method an electron also traps itself in the perfect crystal, by 1.21 eV, so no more than the rest of its depth binds it to the defect.", "These numbers aren't settled, and are only for information. With the Fermi level at the valence-band top, the formation energy came out at 5.31 eV or less at a charge of 0. A bound isn't a run's energy, but that of the next charge with a weakly bound carrier added.", "F₂ is taken as no richer than at 1000 K and 1 bar, and all else is at 0 K. With the Fermi level less than 1.83 eV above the valence-band top its energy is below zero, so it would form until it had pushed the Fermi level back."], "on_the_method": {"known_error": "This sort of defect wasn't checked systematically, but donors' levels deeper than 0.1 eV were 0.4 eV from measured ones on average, and anion vacancies' 0.6 eV; formation energies were 0.5 eV off for Schottky and Frenkel pairs, nearly all in halides, and a like calculation of neutral oxygen vacancies was 0.8 eV off."}}, "run_times": {"this_property": ["Our DFT code, r²SCAN single point (18 atoms, 45 k-points): 11 s on 4 vCPUs (AMD EPYC).", "Our DFT code, HSE06 single point with band energies (18 atoms, 3×3×3 k-mesh, bands at 3 k-points): 54 s on 16 vCPUs (AMD EPYC).", "Our DFT code, r²SCAN single point with band energies (18 atoms, 5×5×5 k-mesh, bands at 4 k-points): 29 s on 4 vCPUs (Intel Xeon).", "Our DFT code, r²SCAN DFPT Γ-point phonons, permittivity and Born charges with their ground state (18 atoms, 45 k-points, further k-points of its own for the field's response): 49 s on 16 vCPUs (AMD EPYC).", "pydefect, finite-size charge corrections, 17 runs: 2 to 3 s each on 4 vCPUs, summing to 40 s.", "Its runs, timed or not, include those on the perfect crystal, and any on an element, but not those behind its hull of competing phases."]}}